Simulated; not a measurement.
{"formula": "Ir4PdAl5", "space_group": "P4/mmm", "property": "plasma frequency and Fermi velocity", "method": {"name": "r²SCAN", "program": "The DFT code and BoltzTraP2 26.3.1", "known_error": "In our tests on 28 metals, its plasma frequencies missed the measured ones by 13% in the median and were mostly too high, most of all in the magnets Fe and FeSn, at 1.7 and 2.6 times the measured."}, "notes": ["BoltzTraP2 interpolated the bands from 952 irreducible k-points. The sums over the Fermi surface are at 300 K, without spin–orbit coupling. The plasma frequency is Drude's, unscreened. All electrons are taken to have one mean free path λ, which isn't calculated. Correlations that make electrons heavier are left out."], "values": {"plasma_frequency_eV": 4.51, "rms_fermi_velocity_1e5_m_per_s": 9.17, "resistivity_times_mean_free_path_1e-16_ohm_m2": 23.5, "lowest_plasma_frequency_eV": 4.19, "highest_plasma_frequency_eV": 5.09, "resistivity_times_mean_free_path_along_best_axis_1e-16_ohm_m2": 19.4, "resistivity_times_mean_free_path_along_worst_axis_1e-16_ohm_m2": 26.3}, "structure": {"cell": {"a": 2.95, "c": 15.626}, "sites": [["Ir", "2g", 0, 0, 0.206], ["Ir", "2g", 0, 0, 0.4028], ["Pd", "1a", 0, 0, 0], ["Al", "1d", 0.5, 0.5, 0.5], ["Al", "2h", 0.5, 0.5, 0.1056], ["Al", "2h", 0.5, 0.5, 0.3038]], "relaxed_in": "r²SCAN", "starting_structure": "a calculated one from the Alexandria database"}, "ground_state": {"method": "r²SCAN", "program": "dft", "energy_above_hull_meV_per_atom": 8, "magnetic_order": "none"}, "notes_on_the_results": {"notes": ["The plasma frequency is 4.19 eV in the ab plane and 5.09 along c, with a root mean square of 4.51. On their own k-mesh, these sums have 0.13 states per eV and atom at the Fermi level.", "The resistivity times λ is 26.3 × 10⁻¹⁶ Ω m² in the ab plane and 19.4 along c, with a harmonic mean of 23.5."]}, "run_times": {"this_property": ["r²SCAN single point with band energies (10 atoms, 507 k-points, bands at 63 k-points): 14 s on 4 vCPUs (AMD EPYC).", "r²SCAN single point with band energies, 6 runs (10 atoms, 507 k-points): from 10 s (bands at 156 k-points) to 19 s (bands at 952 k-points) on 16 vCPUs (AMD EPYC), summing to 81 s.", "BoltzTraP2, band interpolation and Boltzmann transport, 4 runs (10 atoms, 8 bands): from 12 s (63 irreducible k-points) to 26 s (952 irreducible k-points) on 4 vCPUs (AMD EPYC), summing to 72 s.", "Together these used 27 vCPU-minutes."]}}